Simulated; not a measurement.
{"formula": "AlSb", "space_group": "F-43m", "property": "a calculation that gave no result", "of": "relaxed structure and ground state", "method": {"name": "HSE06", "program": "VASP 6.6.1", "in_general": "The crystal is relaxed with density functional theory in VASP, a plane-wave PAW code, using HSE06, a hybrid functional with a quarter of exact exchange at short range, with spin. DFT starts from a learned potential's guess (PET-MAD or PET-OMat) where that lies near the starting structure, and from the starting structure too where the guess goes far. A few collinear magnetic orders are tried wherever a moment survives, and the relaxation keeps the starting symmetry unless such an order lowers it. All this is at 0 K, for perfectly ordered crystals, without zero-point energy, spin–orbit coupling, a Hubbard U or long-range dispersion forces. VASP gives the energies, forces and stresses, and our own optimiser moves the atoms and the cell, with the stress corrected for the finite cutoff."}, "notes": ["Its times may leave out other runs that it had begun."], "structure": {"relaxed_in": null, "starting_structure": "a measured one from the Crystallography Open Database", "before_relaxation": {"space_group": "F-43m", "cell": {"a": 6.126}, "sites": [["Al", "4a", 0, 0, 0], ["Sb", "4c", 0.25, 0.25, 0.25]]}}, "notes_on_the_results": {"notes": ["The electrons did not reach self-consistency."]}, "run_times": {"this_calculation": ["VASP, r²SCAN single point, 2 runs (2 atoms): 28 s (5×5×5 k-mesh, spin-polarised, light settings) and 28 s (7×7×7 k-mesh) on 4 vCPUs (AMD EPYC).", "The learned potential PET-OMat, finite-difference Hessian to precondition DFT's relaxation, 2 runs (2 atoms): 8 to 9 s each on 4 vCPUs (AMD EPYC).", "VASP, r²SCAN relaxation (2 atoms, 5×5×5 k-mesh, 3 steps): 54 s on 4 vCPUs (AMD EPYC).", "VASP, HSE06 relaxation, with its SCF unconverged (2 atoms, 4×4×4 k-mesh): 17 min on 16 vCPUs (AMD EPYC).", "VASP, check of an input that wasn't run, unfinished: 2 s on 16 vCPUs (AMD EPYC).", "Together these used 4.6 vCPU-hours."]}}